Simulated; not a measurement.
{"formula": "RbCrP2Se5S2", "space_group": "C2", "property": "electric field gradients and quadrupole couplings", "method": {"name": "r²SCAN+rVV10", "program": "dft", "known_error": "In our tests on 74 crystals, none a known magnet or with a U, 83 quadrupole couplings lay typically 10% from the measured ones, but small ones can be far off, and in four salts with nearly degenerate d orbitals Fe's Mössbauer splittings were mostly 1.6 to 3 times too large."}, "notes": ["The gradients are for atoms at rest. Vzz is the tensor's principal value of largest size. A coupling is the size of eQVzz/h, for the isotope's tabulated quadrupole moment Q (Stone, IAEA, INDC(NDS)-0833, 2021). A site's number counts its element's sites in the structure's order.", "The gradients are those of the magnetic state, whose order, uneven filling of the orbitals or slight distortion can give a site a gradient or an asymmetry that the structure's symmetry forbids. Where it makes a site's atoms differ, the largest is given. An NQR line leaves out the hyperfine field of that order, which would split it.", "The remaining notes are on the crystal's structure and ground state.", "Without a U, the gap in r²SCAN+rVV10 of a compound with moments on an open d shell can be several times too narrow.", "r²SCAN+rVV10 can choose the wrong magnetic order, or give one to a crystal that really has none."], "caution": "Some of these results are doubtful; see the notes after them.", "values": {"sites": {"Rb": {"Vzz_1e21_V_per_m2": 3.06, "asymmetry": 0.82, "Vzz_axis": "along b", "isotope": "87Rb", "quadrupole_coupling_size_MHz": 9.89, "highest_NQR_line_MHz": 5.48}, "Cr": {"Vzz_1e21_V_per_m2": -0.34, "asymmetry": 0.18, "isotope": "53Cr", "quadrupole_coupling_size_MHz": 1.25, "highest_NQR_line_MHz": 0.628}, "P": {"Vzz_1e21_V_per_m2": 2.44, "asymmetry": 0.28}, "Se1": {"Vzz_1e21_V_per_m2": -47.6, "asymmetry": 0.48}, "Se2": {"Vzz_1e21_V_per_m2": 42.1, "asymmetry": 0.45}, "Se3": {"Vzz_1e21_V_per_m2": 43.8, "asymmetry": 0.56}, "S": {"Vzz_1e21_V_per_m2": 18.2, "asymmetry": 0.39, "isotope": "33S", "quadrupole_coupling_size_MHz": 30.6, "highest_NQR_line_MHz": 15.7}}}, "structure": {"cell": {"a": 9.025, "b": 9.764, "c": 6.689, "beta": 99.22}, "sites": [["Rb", "2a", 0, 0, 0], ["Cr", "2b", 0, 0.5901, 0.5], ["P", "4c", 0.2024, 0.2504, 0.5785], ["Se", "2b", 0, 0.1069, 0.5], ["Se", "4c", 0.1491, 0.6204, 0.2112], ["Se", "4c", 0.1818, 0.7667, 0.6836], ["S", "4c", 0.1488, 0.4227, 0.7172]], "relaxed_in": "r²SCAN+rVV10", "starting_structure": "a calculated one from the Open Quantum Materials Database"}, "ground_state": {"method": "r²SCAN+rVV10", "program": "dft", "energy_above_hull_meV_per_atom": 1, "magnetic_order": "antiferromagnetic"}, "notes_on_the_results": {"notes": ["Where the asymmetry is near 1, Vzz's sign and axis say little."]}, "run_times": {"this_property": ["r²SCAN+rVV10 single point with electric field gradients (22 atoms, 72 k-points, spin-polarised): 2.4 min on 16 vCPUs (Intel Xeon)."]}}